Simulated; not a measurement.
{"formula": "LaMg2AgAu4", "space_group": "R-3m", "property": "Mössbauer parameters", "of": {"nucleus": "197Au"}, "method": {"name": "r²SCAN", "program": "dft", "known_error": "Those of linear gold(I) were 11 to 38% too small, and those of square-planar gold(III) up to 1.9 mm/s off, most of all where the measured one is near zero."}, "notes": ["Spin–orbit coupling is left out, which can move the gradients at and beside Au. In our tests it moved some heavy elements' by next to nothing, and Bi's in Bi₂Se₃ by over half.", "The line was fitted to shifts from −1.47 to +2.45 mm/s, so one outside that range may be further off."], "caution": "Some of these results are doubtful; see the notes after them.", "structure": {"cell": {"a": 4.602, "c": 27.262}, "sites": [["La", "3a", 0, 0, 0], ["Mg", "6c", 0, 0, 0.231], ["Ag", "3b", 0, 0, 0.5], ["Au", "6c", 0, 0, 0.1223], ["Au", "6c", 0, 0, 0.3977]], "relaxed_in": "r²SCAN", "starting_structure": "a calculated one from the Alexandria database"}, "values": {"sites": {"Au1": {"isomer_shift_mm_per_s": null, "quadrupole_splitting_mm_per_s": 1.24, "Vzz_1e21_V_per_m2": 11.7, "asymmetry": 0, "Vzz_axis": "along c (towards a neighbouring Mg)"}, "Au2": {"isomer_shift_mm_per_s": null, "quadrupole_splitting_mm_per_s": -0.49, "Vzz_1e21_V_per_m2": -4.62, "asymmetry": 0, "Vzz_axis": "along c (towards a neighbouring Ag)"}}}, "ground_state": {"method": "r²SCAN", "program": "dft", "energy_above_hull_meV_per_atom": 93, "magnetic_order": "none"}, "notes_on_the_results": {"notes": ["The parameters are for atoms at rest. Velocities are for the γ ray of 77.3 keV. The splitting has the sign of eQVzz, for the ground level's tabulated quadrupole moment Q of +547 mb (Stone, IAEA, INDC(NDS)-0833, 2021). A site's number counts its element's sites in the structure's order.", "At Au1 the isomer shift comes out as +4.25 mm/s.", "At Au2 the isomer shift comes out as +6.10 mm/s.", "At Au2, a coarser mesh of k-points changes the quadrupole splitting by 0.03 mm/s.", "By Löwdin's projections in the DFT code, Au1's d orbitals hold 9.81 electrons, and dxy + dx²−y² − (dxz + dyz)/2 − dz² is +0.01, with z along the axis of Vzz; Au2's d orbitals hold 9.71 electrons, and dxy + dx²−y² − (dxz + dyz)/2 − dz² is 0.00, with z along the axis of Vzz. These counts move charge from anions to cations, so they compare only between sites with like neighbours, and to about 0.03 electron. A positive imbalance makes Vzz more positive, but uneven p orbitals, which aren't counted, often outweigh it.", "The isomer shift is against a source in Pt, from the density at the nucleus by a straight line that is fitted to the measured shifts of 12 sites. It misses those by nearly a fifth of their range, so the shift isn't given as a value."]}, "run_times": {"this_property": ["r²SCAN single point with electric field gradients (8 atoms, 2,700 k-points): 53 s on 4 vCPUs (Intel Xeon).", "r²SCAN single point with electric field gradients on a coarser k-mesh as a check (8 atoms, 1,323 k-points): 66 s on 4 vCPUs (Intel Xeon).", "r²SCAN single point (8 atoms, 578 k-points): 28 s on 4 vCPUs (AMD EPYC).", "Together these used 9.8 vCPU-minutes."]}}